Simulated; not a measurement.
{"film": "amorphous In–Ga–Zn oxide (In:Ga:Zn = 2:3:1)", "defect": "one added H", "method": "Plane-wave PAW DFT in VASP 6.6.1, with the potentials In_d, Ga_d_GW, Zn, O and H, at 450 eV, in a periodic amorphous cell of about 72 metal atoms, made self-consistent at the one k-point (¼, ¼, ¼). Each run begins with a rough one in PBEsol, which in a charged cell gives a BRMIX warning, as it starts from neutral atoms. Every run is a single point at a structure that r²SCAN relaxed in our DFT code, in a cell that a learned potential had quenched. A defect's structure is a minimum from a search about one site. It needn't be the lowest there, nor its charge the stable one. The cell has one defect for about 100 O, and a uniform background cancels any charge. Its O are matched to the perfect film's by the least movement, which also names any vacant site, and a distance from the defect is from the nearest of that site and its H. The O K edge is the absorption of X-rays by one O's 1s electron, in the dipole approximation, as the mean of three polarisations. The cell is made self-consistent, without spin, with a whole 1s electron or half of one taken from that O and from the cell, in the meta-GGA r²SCAN or LAK. With that density held, the empty levels are found at four special k-points. A line's energy is its level, plus the cost in total energy of the whole hole in the same functional, plus one constant for each method, which puts crystalline ZnO's highest peak at 537.6 eV, the median of seven published spectra, which span 1.1 eV. Lines are Gaussians, 1 eV wide at half height, and there are no vibrations or excitations of a second electron. Everything is for 528 to 548 eV. The edge is where the cross-section first reaches 0.25 Mb, the mean energy is weighted by it, and a peak is a maximum that stands out by 3% of the highest. An initial-state shift is the depth of r²SCAN's 1s level with no hole, less the mean in the perfect cell. For that, the levels of the half of the atoms that lie furthest from the defect are aligned with the perfect cell's. The O is the hydroxyl's, or at a vacancy the one within 4 Å whose level the vacancy changes most, up or down. It's compared with the O at the same site of the perfect film. A film's spectrum would be the mean over all its O. The initial-state shifts aren't corrected for the charged defect's periodic images or background. In, Ga and Zn count as bonded to O within 2.65, 2.35 and 2.5 Å, and to H within 2.45, 2.2 and 2.25, and H to O within 1.3.", "film's_making": "The film is modelled by 8 cubic, periodic and stoichiometric cells of 174 atoms, with no surface and no hydrogen of their own. A learned potential cooled each from a melt, at 10 K/ps from 1,900 to 700 K, at no pressure. r²SCAN relaxed the cells to zero pressure, though a cube keeps a shear stress of about 1 GPa, and aged them: it put a vacancy (neutral, and +2) or a proton at each O, or a hydride beside each metal atom, relaxed, undid that and relaxed again, and kept any form that was over 0.04 eV lower with no O–O or metal–metal bond. A wider search can still find lower ones. A sputtered or ALD film isn't made so, and its structure may differ.", "known_errors": "At three sites in r²SCAN with a whole hole, a 3×3×3 mesh in place of the four k-points changed the cross-section by 1% on average, and moved the edge and peaks by at most 0.1 eV, though a faint peak can come or go. No larger cell was tried, and no second code has repeated a spectrum.", "lab_check": "Six measured peaks of crystalline β-Ga₂O₃, In₂O₃ and Mg(OH)₂ were compared with our nearest ones. On the scale that we had fixed beforehand, from the highest peaks of ZnO and MgO, r²SCAN's with a whole hole were 1.0 eV off on average, or 30% of the peaks' spacing, which misses our bar of 15%. That matched different peaks of MgO, so after seeing the spectra we set the scale here on ZnO alone. On it the miss is 0.5 eV (15%) with a whole hole in either functional, which is no fresh test. Half a hole does as well on the oxides, but gives no separate first peak in the hydroxide. The heights weren't checked, and we found no measured spectrum of a film like these or of a defect.", "series": "O K edges: added H atoms in amorphous In–Ga–Zn oxide (In:Ga:Zn = 2:3:1)", "cell": {"name": "cell 3, site 169", "atoms_with_no_defect": "In24 Ga36 Zn12 O102", "side_Å": 12.95, "film's_density_g/cm³": 5.81}, "charge": "+1", "hydrogen_is": "a hydroxyl", "atoms_within_4_Å_of_the_defect_or_described_below,_by_their_numbers_in_this_cell,_xyz_in_Å": "H 174: 0.00 0.00 0.00; O 152: -0.46 0.52 -0.68; O 89: 0.37 -0.52 2.11; O 96: 0.78 -1.87 -1.14; Ga 54: 0.67 2.08 -1.24; In 19: -2.48 -0.29 -0.74; In 23: 0.22 -0.58 -2.69; O 169: 1.34 2.40 0.48; In 9: 1.84 0.99 1.92; O 111: 2.89 -0.17 0.48; O 107: 1.75 0.90 -2.28; O 116: -2.69 0.72 1.19; In 22: 2.18 -2.16 0.49; O 170: -2.10 -2.40 -0.16; Ga 49: -0.45 -3.14 -0.57; O 139: -1.86 -0.70 -2.73; In 16: -1.64 -0.16 2.97; Ga 45: -1.96 2.44 1.57; O 147: -1.14 3.34 0.24; O 140: 0.59 -3.39 0.97; O 160: -0.81 1.90 2.94; O 158: -0.50 2.47 -2.67; In 3: 3.62 0.21 -1.49", "O": "atom 152", "is": "a hydroxyl's O", "neighbours_(and_how_many_O_each_metal_has)": "Ga at 2.01 Å (5 O), In at 2.18 Å (6 O), In at 2.38 Å (6 O); H at 0.972 Å", "from_the_defect_Å": 0.97, "in_the_perfect_film": "Ga at 1.83 Å (4 O), In at 2.07 Å (6 O), In at 2.21 Å (6 O)", "moved_from_there_Å": 0.14, "initial-state_shift_in_r²SCAN_eV": 0.81, "of_which_the_change_from_the_perfect_film_eV": 1.63, "absorption_in_the_perfect_film": {"cross-section_in_Mb_at_every_0.5_eV_from_528_eV": {"r²SCAN, whole hole": "0.00 0.00 0.00 0.00 0.01 0.03 0.09 0.20 0.34 0.49 0.71 0.80 0.72 0.68 0.69 0.68 0.63 0.63 0.67 0.70 0.86 1.12 1.10 0.84 0.68 0.59 0.52 0.48 0.42 0.34 0.28 0.29 0.32 0.34 0.33 0.32 0.33 0.35 0.34 0.33 0.30", "r²SCAN, half a hole": "0.00 0.00 0.00 0.01 0.03 0.07 0.14 0.23 0.32 0.50 0.69 0.73 0.70 0.72 0.73 0.68 0.64 0.63 0.61 0.64 0.96 1.34 1.35 1.14 0.97 0.84 0.80 0.72 0.56 0.41 0.36 0.38 0.40 0.39 0.36 0.38 0.42 0.42 0.41 0.36 0.33", "LAK, whole hole": "0.00 0.00 0.00 0.00 0.01 0.03 0.09 0.20 0.33 0.47 0.67 0.77 0.72 0.70 0.71 0.66 0.59 0.59 0.64 0.68 0.81 1.06 1.08 0.84 0.67 0.58 0.51 0.48 0.44 0.36 0.29 0.29 0.32 0.33 0.32 0.32 0.34 0.34 0.33 0.31 0.29"}, "peaks_in_eV_(and_Mb)": {"r²SCAN, whole hole": "533.4 (0.80), 538.7 (1.16), 546.4 (0.35)", "r²SCAN, half a hole": "533.3 (0.74), 538.7 (1.40), 546.6 (0.42)", "LAK, whole hole": "533.5 (0.77), 538.8 (1.12), 546.3 (0.35)"}, "edge_eV": {"r²SCAN, whole hole": 531.68, "r²SCAN, half a hole": 531.66, "LAK, whole hole": 531.7}, "mean_energy_eV": {"r²SCAN, whole hole": 538.61, "r²SCAN, half a hole": 538.93, "LAK, whole hole": 538.62}}, "absorption_with_the_defect": {"cross-section_in_Mb_at_every_0.5_eV_from_528_eV": {"r²SCAN, whole hole": "0.00 0.00 0.00 0.00 0.00 0.00 0.00 0.00 0.00 0.02 0.06 0.14 0.29 0.50 0.79 1.24 1.58 1.48 1.18 0.84 0.60 0.59 0.73 0.82 0.86 0.91 0.92 0.85 0.74 0.61 0.47 0.40 0.37 0.35 0.31 0.31 0.35 0.35 0.34 0.33 0.34", "r²SCAN, half a hole": "0.00 0.00 0.00 0.00 0.00 0.00 0.00 0.00 0.01 0.03 0.08 0.15 0.23 0.34 0.51 0.66 0.79 1.08 1.35 1.11 0.79 0.78 0.88 0.93 1.05 1.15 1.15 1.17 1.12 0.90 0.70 0.60 0.52 0.44 0.39 0.41 0.41 0.40 0.39 0.40 0.42", "LAK, whole hole": "0.00 0.00 0.00 0.00 0.00 0.00 0.00 0.00 0.00 0.02 0.05 0.14 0.28 0.50 0.80 1.25 1.59 1.46 1.18 0.85 0.59 0.54 0.65 0.78 0.81 0.84 0.86 0.84 0.76 0.64 0.49 0.40 0.38 0.36 0.33 0.30 0.33 0.35 0.34 0.33 0.34"}, "peaks_in_eV_(and_Mb)": {"r²SCAN, whole hole": "536.1 (1.60), 540.8 (0.93)", "r²SCAN, half a hole": "537.0 (1.35), 541.6 (1.17)", "LAK, whole hole": "536.1 (1.59), 541.1 (0.86)"}, "edge_eV": {"r²SCAN, whole hole": 533.87, "r²SCAN, half a hole": 534.14, "LAK, whole hole": 533.9}, "mean_energy_eV": {"r²SCAN, whole hole": 539.47, "r²SCAN, half a hole": 540.22, "LAK, whole hole": 539.47}}, "change_from_the_perfect_film_eV": {"edge": {"r²SCAN, whole hole": 2.19, "r²SCAN, half a hole": 2.48, "LAK, whole hole": 2.21}, "mean energy": {"r²SCAN, whole hole": 0.86, "r²SCAN, half a hole": 1.29, "LAK, whole hole": 0.85}}, "run_times": ["r²SCAN ground state, with core levels and field gradients, in VASP, 2 runs (174 to 175 atoms): 639 to 784 s each on 16 vCPUs (AMD EPYC, Intel Xeon).", "r²SCAN single point with a core hole, and its absorption at that density, in VASP, 2 runs (174 to 175 atoms): 2,454 to 2,485 s each on 16 vCPUs (AMD EPYC).", "r²SCAN single point with half a core hole, and its absorption at that density, in VASP, 2 runs (174 to 175 atoms): 2,075 to 3,758 s each on 16 vCPUs (AMD EPYC, Intel Xeon).", "LAK single point with a core hole, and its absorption at that density, in VASP, 2 runs (174 to 175 atoms): 3,104 to 3,545 s each on 16 vCPUs (AMD EPYC).", "LAK ground state, with core levels and field gradients, in VASP, 2 runs (174 to 175 atoms): 747 to 790 s each on 16 vCPUs (AMD EPYC)."]}